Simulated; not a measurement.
{"formula": "Ta6MnFe5", "space_group": "Immm", "property": "magnetic ground state among collinear orders", "method": {"name": "r²SCAN", "program": "dft", "known_error": "On metals of V to Ni other than oxides and halides in our tests, it told rightly whether a magnet has a net moment or is an antiferromagnet in 82 of 96, made strong magnets' net moments 14% too large on average, and gave moments to 13 of 22 that have no magnetic order. Its competing phases and elements may have used any of our builds. Put on one zero, their energies agreed within 0.13 meV per atom in nine of ten, but about one magnetic run in fifty ended in another state."}, "notes": ["The moments are spins alone, and a site's is that within a sphere whose radius is about 0.4 of its atom's shortest bond.", "A label such as Ta1 counts that element's sites, in the structure's order.", "The values with spin–orbit coupling rest on a further run, with no atom moved and the spins started along c. All the others leave it out.", "The polarisation is averaged over about 0.1 eV.", "Moments that are too large can reverse the polarisation's sign, as they do in iron.", "r²SCAN puts the magnetic metals Cr, Fe and Co too low in energy beside many of their compounds, so one that has been made can seem unstable, most of all where that element is among its competing phases.", "In our tests r²SCAN made most magnetic metals' net moments too large, a few by over half. A weak moment can be several times too large, and even a large one may not be real."], "caution": "Some of these results are doubtful; see the notes after them.", "values": {"magnetic_order": "ferromagnetic", "kind_of_order_is_decided_in_this_method": true, "net_moment_μB_per_formula_unit": 4.86, "magnetisation_T": 0.33, "site_moments_μB": {"Ta1": -0.23, "Ta2": -0.26, "Mn": 0.12, "Fe1": 1.54, "Fe2": 1.57, "Fe3": 1.54}, "spin_polarisation_at_fermi_level_percent": 67, "with_spin_orbit": {"sizes_of_spin_moments_μB": {"Ta": 0.25, "Fe": 1.57}, "net_spin_moment_μB_per_formula_unit": 5.02}, "without_it_on_the_same_k_points": {"sizes_of_spin_moments_μB": {"Ta": 0.25, "Fe": 1.56}, "net_spin_moment_μB_per_formula_unit": 4.91}, "list_of_orders": [{"order": "parallel spins", "energy_meV_per_magnetic_atom": 0}, {"order": "spins opposed in all of the Fe2–Fe3 pairs at 3.05 Å, none of the Fe1–Fe3 pairs at 3.06 Å, none of the Fe2–Fe3 pairs at 3.07 Å and none of the Fe1–Fe2 pairs at 4.34 Å", "energy_meV_per_magnetic_atom": 13.2}, {"order": "spins opposed in none of the Fe2–Fe3 pairs at 3.05 Å, half of the Fe1–Fe3 pairs at 3.06 Å, half of the Fe2–Fe3 pairs at 3.07 Å and all of the Fe1–Fe2 pairs at 4.34 Å", "energy_meV_per_magnetic_atom": 18.8}]}, "structure": {"cell": {"a": 4.328, "b": 6.099, "c": 13}, "sites": [["Ta", "4g", 0, 0.2492, 0], ["Ta", "8l", 0, 0.2505, 0.3336], ["Mn", "2b", 0, 0.5, 0.5], ["Fe", "2c", 0.5, 0.5, 0], ["Fe", "4i", 0, 0, 0.1659], ["Fe", "4j", 0.5, 0, 0.3331]], "relaxed_in": "r²SCAN", "starting_structure": "a calculated one from the Alexandria database"}, "ground_state": {"method": "r²SCAN", "program": "dft", "energy_above_hull_meV_per_atom": 48}, "notes_on_the_results": {"notes": ["By their coarse meshes of k-points, the list's energies can be several meV off.", "The opposed moments on Ta are too small to count in the order's name, and over 0.5 μB they would make it ferrimagnetic.", "This is the lowest state found from 37 collinear starts. The list's distances and energies, per Fe, are from rougher runs with fewer k-points, on the structure relaxed from parallel spins. With the two compared states relaxed and with the full k-points, the best other state lies 9.9 meV per Fe higher. The list leaves out further states, from +29 up."]}}